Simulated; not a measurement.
{"formula": "Zr2Ni2GaBi", "space_group": "I-42d", "property": "lattice thermal conductivity", "of": {"temperature_K": 600}, "method": {"name": "the phonons' Boltzmann equation with three-phonon, four-phonon and isotope scattering, and wave-like tunnelling between branches, on forces from r²SCAN", "program": "The DFT code, phono3py 4.13 and FourPhonon 1.3, with our own scripts for the force constants", "known_error": "In our test of r²SCAN near 300 K on 44 crystals that are bonded in three dimensions, it lay typically 13% above single crystals' measured values and 50% above polycrystals', and one in ten was off by a factor of 2."}, "notes": ["The crystal is taken as perfectly ordered, and any mixing of its elements on one kind of site, as in a solid solution, would usually lower the conductivity, and greatly if their masses differ widely.", "The conductivity is a mean over directions, for the perfect lattice as it is at 0 K, whether or not that survives to this temperature.", "The force constants were fitted to the forces in 118 randomly displaced supercells, with Born charges found by perturbation theory with r²SCAN.", "The strongest bonds set the cubic forces' share, which says little of a loosely held atom.", "The carriers' medians are weighted by the heat that each mode carries, and that of the free path needn't be the product of the other two. These medians follow whichever modes still carry the heat, so more scattering can raise them.", "Branches are counted from the lowest at each wavevector.", "The phonons' mesh has 810 wavevectors, and a listed mode's share of the heat is that of all its equivalent wavevectors together. The modes nearest Γ also stand for the longer waves that the mesh misses, so their shares, and those of the lowest frequencies, depend on the mesh.", "Tunnelling between branches is in the conductivity, and is left out of the shares of the heat and of the medians.", "Wavevectors q are in the reciprocal axes of the conventional cell.", "The vibrations are calculated without spin–orbit coupling, which can shift them with such heavy atoms.", "The remaining notes are on the crystal's structure and ground state.", "In an intermetallic compound, boride, carbide or silicide of a transition metal, the gap in r²SCAN can be too wide as well as too narrow."], "values": {"conductivity_W_per_m_K": 4.1, "conductivity_by_axis_W_per_m_K": {"a": 4.3, "b": 4.3, "c": 3.6}, "isotopically_pure_conductivity_W_per_m_K": 4.1, "conductivity_in_100_nm_grains_W_per_m_K": 3.0, "conductivity_by_axis_within_one_100_nm_grain_W_per_m_K": {"a": 3.2, "b": 3.2, "c": 2.6}, "frequency_below_which_heat_is_carried_in_100_nm_grains_cm-1": {"50%": 71, "90%": 154}, "percent_of_heat_by_the_lowest_three_branches_in_100_nm_grains": 67, "lattice_thermal_diffusivity_mm2_per_s": 1.9, "isochoric_heat_capacity_MJ_per_m3_K": 2.19, "heat_carriers": {"median_free_path_nm": 27, "median_speed_km_per_s": 2.7, "median_lifetime_ps": 9.2, "percent_of_heat_capacity_that_carries_half_the_heat": 1.1}, "frequency_below_which_heat_is_carried_cm-1": {"50%": 63, "90%": 139}, "percent_of_heat_by_frequency_cm-1": {"0 to 20": 5, "20 to 40": 18, "40 to 60": 22, "60 to 80": 23, "80 to 100": 12, "100 to 120": 5, "120 to 140": 5, "140 to 160": 4, "160 to 180": 3, "over 180": 3}, "percent_of_heat_by_branch": {"1": 22, "2": 25, "3": 28, "4": 2, "5": 4, "6": 1, "7 to 36": 17}, "modes_that_carry_the_most_heat": [{"branch": 3, "at": "q = (1/9, 0, 1/5)", "equivalent_wavevectors": 8, "frequency_cm-1": 41, "speed_km_per_s": 4.9, "lifetime_ps": 23, "percent_of_heat": 4.0}, {"branch": 3, "at": "q = (1/9, 0, 0)", "equivalent_wavevectors": 4, "frequency_cm-1": 32, "speed_km_per_s": 5.2, "lifetime_ps": 28, "percent_of_heat": 3.4}, {"branch": 3, "at": "q = (1/9, 1/9, 1/5)", "equivalent_wavevectors": 8, "frequency_cm-1": 51, "speed_km_per_s": 4.7, "lifetime_ps": 18, "percent_of_heat": 2.6}, {"branch": 3, "at": "q = (2/9, 1/9, 1/5)", "equivalent_wavevectors": 16, "frequency_cm-1": 72, "speed_km_per_s": 4.4, "lifetime_ps": 10, "percent_of_heat": 2.3}, {"branch": 3, "at": "q = (1/9, 1/9, 0)", "equivalent_wavevectors": 4, "frequency_cm-1": 44, "speed_km_per_s": 4.9, "lifetime_ps": 22, "percent_of_heat": 2.1}, {"branch": 3, "at": "q = (0, 0, 1/5)", "equivalent_wavevectors": 2, "frequency_cm-1": 29, "speed_km_per_s": 5.1, "lifetime_ps": 38, "percent_of_heat": 2.0}, {"branch": 2, "at": "q = (1/9, 0, 0)", "equivalent_wavevectors": 4, "frequency_cm-1": 17, "speed_km_per_s": 2.8, "lifetime_ps": 56, "percent_of_heat": 2.0}, {"branch": 2, "at": "q = (1/9, 0, 1/5)", "equivalent_wavevectors": 8, "frequency_cm-1": 25, "speed_km_per_s": 3.0, "lifetime_ps": 27, "percent_of_heat": 1.8}], "heat_capacity_weighted_anharmonic_linewidth_percent_of_frequency": 1.3, "cubic_forces_at_classical_thermal_displacements_percent_of_harmonic": 18, "four_phonon_percent_of_heat_carrying_phonons_scattering": 6, "tunnelling_percent_of_conductivity": 6}, "structure": {"cell": {"a": 6.074, "c": 12.105}, "sites": [["Zr", "8c", 0, 0, 0.2413], ["Ni", "8d", 0.2399, 0.25, 0.125], ["Ga", "4a", 0, 0, 0], ["Bi", "4b", 0, 0, 0.5]], "relaxed_in": "r²SCAN", "starting_structure": "a calculated one from the Open Quantum Materials Database"}, "ground_state": {"method": "r²SCAN", "program": "dft", "energy_above_hull_meV_per_atom": 0, "magnetic_order": "none"}, "notes_on_the_results": {"notes": ["The conductivity would be 6% higher without four-phonon scattering, and 1% higher in the relaxation-time approximation.", "Our own correction for the longest sound waves, which phono3py's mesh samples poorly, gives 10% of the conductivity.", "The grains' walls are taken to scatter every phonon. The conductivity in grains includes 0.25 W/(m K) of tunnelling, which was calculated again with the walls' scattering added to the modes' widths. The values by axis within one grain include tunnelling.", "Tunnelling isn't calculated again for the mean values without four-phonon scattering and with one isotope of each element, but is held at 0.25 W/(m K).", "By the fitted force constants, the lowest optical mode at Γ is 84 cm⁻¹, moving the atoms mostly along c, with 69% of its kinetic energy on Bi and 24% on Zr; and the lowest mode of the waves that double the cell, at the zone-boundary point q = (0, 0, 1), is 65 cm⁻¹, moving the atoms mostly perpendicular to c, with 62% of its kinetic energy on Bi, 22% on Zr and 13% on Ni. A mode can be low because its atoms are heavy, so these shares needn't show which atom is held most loosely.", "A separate calculation of its harmonic spectrum, by frozen waves, found no imaginary mode at its own wavevectors."]}, "run_times": {"this_property": ["Drawing of randomly displaced supercells: 1 s on 4 vCPUs (AMD EPYC).", "r²SCAN single point, 112 runs: from 8 s (36 atoms, 12 k-points) to 62 s (60 atoms, 16 k-points) on 16 vCPUs, summing to 51 min.", "r²SCAN single point, 10 runs (36 atoms, 9 k-points): 25 to 64 s each on 4 vCPUs (Intel Xeon), summing to 8.0 min.", "r²SCAN DFPT permittivity and Born charges with their ground state (12 atoms, 200 k-points, further k-points of its own for the field's response): 44 s on 16 vCPUs (AMD EPYC).", "phono3py and FourPhonon, phonon Boltzmann transport with three-phonon scattering and randomly sampled four-phonon processes, after a fit of force constants to given forces (12 atoms, 810 three-phonon q-points): 3.6 min on 16 vCPUs (AMD EPYC).", "Together these used 15 vCPU-hours."]}}